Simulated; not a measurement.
{"step": "CH2CHCH* → CHCHCH* + H*", "covered_by": "Si*, 16 in the cell, or 15.3 a nm²", "face": "δ-Ni₂Si(100)", "about": "Part of a network of reactions for the thermal atomic layer deposition of Ni2Si on itself. The slab was cut from the crystal at rev-vdW-DF2's lattice (a = 5.016, b = 3.715, c = 7.040 Å), and is 6.9 Å thick, with its lowest 44% of atoms held and Ni outermost. In rev-vdW-DF2 it had the lowest surface energy, by only 1 to 3%, of 57 endings of 9 low-index faces that aren't polar, each in its smallest cell, at chemical potentials midway between those of the film's equilibria with its two neighbouring solids. In rev-vdW-DF2's tests of this slab with Cl, CO and an adatom, a finer k-mesh than the energies' moved an energy of adsorption by up to 0.007 eV (0.5%), a wider cell (where the site was the same) by 0.009 eV (0.7%), and more held layers by 0.07 eV (5.0%), where the percentages are of those energies' mean size. The film is taken to be this form of the crystal, though it may grow in another, or be amorphous.", "method": "Plane-wave PAW DFT in our DFT code. rev-vdW-DF2 made the structures and vibrations, from starts that learned potentials proposed, and r²SCAN+rVV10, optB88-vdW and RPBE are single points on those structures. optB88-vdW is close kin to rev-vdW-DF2, so their agreement shows little. RPBE has no dispersion, so it binds large fragments too weakly, to the slab and to each other. A star marks what is adsorbed. Energies are electronic, with no zero-point energy unless they say so. PET-MAD ran with D3 dispersion. The slab is Ni48Si24, with its lowest 32 atoms held, in a cell of 1.05 nm² by 25 Å, with a dipole correction. Its k-mesh is 2×2 shifted for structures and 3×3 for energies, which are extrapolated from a Gaussian smearing of 0.2 eV. Each energy had a search for lower electronic states. rev-vdW-DF2's also tested for a magnet, and the other methods have spin only where it found one. In a bond or a structure the slab's atoms are marked (s) and the layer's (l), and z is from the slab's highest atom under the layer alone. Atoms count as bonded within 1.22 times the sum of their covalent radii plus 0.1 Å, and hollows of different stacking aren't told apart. Wavenumbers are with the slab held still, so by the reduced mass the stretch of a bond to one of its atoms is too low, by up to about half where that atom is much the lighter. The layer is held still too, so the stretch of a heavy atom's bond to one of its light atoms can be several times too low. The layer serves as the surface. Its atoms stay near their places in the lowest arrangement found in which all touch the slab, and none of the slab's moves by over about 1.8 Å. Each energy is taken against that layer alone. Whatever the equation names is added to the whole layer. Whether such a layer would form, or last at a process's temperature, isn't tested here. Each reactant and product is at its lowest found, in a cell of its own with the whole layer.", "the_layer_alone_in_rev-vdW-DF2": {"copies_by_their_bonds": {"Si to 3 Ni and 2 Si": 5, "Si to 1 Ni": 4, "Si to 2 Ni": 3, "Si to 2 Ni and 1 Si": 2, "Si to 3 Ni and 3 Si": 1, "Si to 3 Ni": 1}, "contacts_of_bonding_length_between_copies": {"Si–Si": 23}}, "search": "The learned potential PET-MAD began 18 scans and 40 guesses with the bonds half made, and refined the lowest. DFT tried 3 of its lowest paths, and a lower one may exist. Moves between sites are taken to be faster than the step.", "known_errors": ["Against 15 barriers of small molecules on Ru, Rh, Ir and NiAl, derived from measurements (three are those of functionals that match molecular beams, one of them RPBE), the mean absolute error was 0.41 eV (46% of the mean size) in rev-vdW-DF2, 0.50 (55%) in r²SCAN+rVV10, 0.35 (39%) in optB88-vdW and 0.16 (18%) in RPBE. On average rev-vdW-DF2 put the 7 from the gas 0.56 eV (77%) too low, the 5 splittings on the surface 0.29 eV (31%) too low and the 3 recombinations 0.28 eV (22%) too high. In rev-vdW-DF2, 29 differences between them of over 0.2 eV (0.87 on average) were 58% off, and 86% had the right sign. So rev-vdW-DF2 missed our pass mark (0.2 eV and 25%, with differences under 50% off and 85% right in sign). RPBE met it. Trends between faces are barely tested. No measured case had a halogen, a precursor or a large ligand, or was on Mo or a silicide.", "That check is of clean faces. Among spectators only two values were checked, water's binding among O on Ru and CO's barrier to burning among O on Rh (with 0.44 of a layer, against the measured 0.5), and the mean absolute error was 0.18 eV (20% of the mean size) in rev-vdW-DF2, 0.33 (37%) in r²SCAN+rVV10, 0.18 (21%) in optB88-vdW and 0.27 (30%) in RPBE. These are too few for a pass.", "A lower arrangement may exist. A fragment that is no step's reactant has seldom had such a start.", "Of 161 random states and tops on covered faces, a search twice as long from another seed found one lower by over 0.1 eV for 29 (18%), by 1.12 eV at most, and only a higher one for 25. It found one for 1 of the 2 that had none.", "In 14 random cases with no spin in the narrower cells, VASP's r²SCAN+rVV10 gave the saddles' heights over their two ends within 0.008 eV of this program's on average (1.0% of their mean size), and 0.04 eV at worst."], "outcome": "The top is a saddle that was converged on DFT's forces, with a negative curvature along its mode. DFT relaxations from its two sides gave the structures before and after it. Those could stop at 0.05 eV/Å, so either may be a shelf and no true minimum.", "top_above_the_reactants_eV": {"covered": {"rev-vdW-DF2": 1.63, "r²SCAN+rVV10": 1.73, "optB88-vdW": 1.59, "RPBE": 1.51, "range": "0.22 eV, 14% of their mean size (0.14 eV without RPBE)"}, "clean": {"rev-vdW-DF2": 0.55, "r²SCAN+rVV10": 0.56, "optB88-vdW": 0.6, "RPBE": 0.66}}, "top_above_the_products_eV": {"covered": {"rev-vdW-DF2": 1.36, "r²SCAN+rVV10": 1.37, "optB88-vdW": 1.37, "RPBE": 1.26, "range": "0.11 eV, 8% of their mean size (0.01 eV without RPBE)"}, "clean": {"rev-vdW-DF2": 0.5, "r²SCAN+rVV10": 0.58, "optB88-vdW": 0.45, "RPBE": 0.52}}, "reaction_energy_eV": {"covered": {"rev-vdW-DF2": 0.27, "r²SCAN+rVV10": 0.36, "optB88-vdW": 0.22, "RPBE": 0.25, "range": "0.14 eV, 51% of their mean size (0.14 eV without RPBE)", "signs": "agree"}, "clean": {"rev-vdW-DF2": 0.05, "r²SCAN+rVV10": -0.02, "optB88-vdW": 0.14, "RPBE": 0.14}}, "rise_of_the_top_from_the_clean_face_eV": {"rev-vdW-DF2": 0.58, "r²SCAN+rVV10": 0.69, "optB88-vdW": 0.44, "RPBE": 0.4, "range": "0.29 eV, 55% of their mean size (0.25 eV without RPBE)", "signs": "agree"}, "rates": {"about": "By transition-state theory, at kT/h over the highest in free energy of the top and the two sides, with no tunnelling, diffusion or count of equivalent paths. Where two fragments meet, a constant is per site, and is to be multiplied by both coverages. The adsorbate's atoms vibrate harmonically on a rigid slab, with imaginary modes and those under 50 cm⁻¹ raised to that, which understates the entropy of what is loosely bound. They leave out the layer's own vibrations and the entropy of its arrangements.", "°C": [200, 300, 400], "forward": {"rev-vdW-DF2_zero_point_change_to_the_top_eV": -0.19, "rev-vdW-DF2_prefactor_over_the_top_at_300_°C_per_s": "4.1e+13", "log10_rate_constant_per_s": {"rev-vdW-DF2": [-1.8, 1.0, 3.0], "r²SCAN+rVV10": [-2.9, 0.1, 2.2], "optB88-vdW": [-1.4, 1.3, 3.2], "RPBE": [-0.5, 2.1, 3.9], "range": [2.4, 2.0, 1.7], "range_without_RPBE": [1.5, 1.2, 1.0]}}, "backward": {"rev-vdW-DF2_zero_point_change_to_the_top_eV": -0.1, "rev-vdW-DF2_prefactor_over_the_top_at_300_°C_per_s": "1.7e+13", "log10_rate_constant_per_s": {"rev-vdW-DF2": [-0.3, 2.1, 3.9], "r²SCAN+rVV10": [-0.4, 2.0, 3.8], "optB88-vdW": [-0.4, 2.0, 3.8], "RPBE": [0.8, 3.0, 4.6], "range": [1.2, 1.0, 0.8], "range_without_RPBE": [0.1, 0.1, 0.1]}}}, "in_rev-vdW-DF2": {"apart": {"CH2CHCH*": "C to 2 Si; C to 1 Si (×2)", "CHCHCH*": "C to 1 Si; C to 2 Si", "H*": "H to 1 Si"}, "along_the_path": {"before": {"eV_against_the_top_on_the_structures_mesh": -1.39, "parting_C5–H7_Å": 1.11, "bonded": "C to 1 Si (×2)"}, "top": {"eV_against_the_top_on_the_structures_mesh": 0.0, "parting_C5–H7_Å": 1.79, "bonded": "C to 1 Si (×2); H to 1 Si"}, "after": {"eV_against_the_top_on_the_structures_mesh": -0.18, "parting_C5–H7_Å": 2.61, "bonded": "C to 1 Si (×2); H to 1 Si"}}, "at_the_top": {"bonds_to_the_slab_Å": {"C1–Si(l)": [1.84], "C5–Si(l)": [1.86], "H7–Si(l)": [1.65]}, "own_bonds_Å": {"C1–H2": 1.09, "C1–C3": 1.38, "C3–H4": 1.1, "C3–C5": 1.42, "C5–H6": 1.1}, "bader_charge_e": -1.86, "bader_charges_e": {"C1": -0.8, "H2": 0.04, "C3": 0.01, "H4": 0.03, "C5": -0.8, "H6": 0.04, "H7": -0.39}, "work_function_eV": {"the_layer_alone": 4.84, "with_it": 4.51}, "wavenumbers_cm-1": "670i 111 173 272 454 487 562 643 650 701 733 919 1024 1084 1090 1244 1315 1430 3012 3039 3063", "structure_Å": "C1 0.00 0.00 3.93; H2 -0.54 -0.47 4.76; C3 1.15 0.73 4.19; H4 1.55 0.75 5.21; C5 1.84 1.44 3.18; H6 2.68 2.09 3.46; H7 3.04 0.33 2.44; Si(l) -0.59 -0.29 2.21; Si(l) 0.86 1.73 1.63; Si(l) 3.74 -0.98 1.72"}}, "doubts": ["Some of these results are doubtful; see the notes after them."], "notes_on_the_results": {"doubts": ["CH2CHCH* moves an atom of the slab or the layer by 1.24 Å, so it doesn't simply lie on the face as that was cut."]}, "run_times": ["a search for a fragment's layers with the learned potential PET-MAD (97 atoms): 3,870 s on 16 vCPUs (AMD EPYC).", "anneals by molecular dynamics, and relaxations with a learned potential, and not DFT (88 atoms): 92 s on one shared H100.", "relaxations with a learned potential, and not DFT (88 atoms): 1 s on one shared H100.", "rev-vdW-DF2 relaxation of a slab in our DFT code, 5 runs (88 atoms): 44 to 162 s each on 16 vCPUs (AMD EPYC, Intel Xeon).", "rev-vdW-DF2 single point on a slab in our DFT code, with a search for lower electronic states, 4 runs (88 to 95 atoms): 24 to 1,283 s each on 16 vCPUs (AMD EPYC, Intel Xeon).", "a search for a fragment's poses with the learned potential PET-MAD (95 atoms): 728 s on 16 vCPUs (AMD EPYC).", "a search for a step's saddles with the learned potential PET-MAD (95 atoms): 1,001 s on 16 vCPUs (Intel Xeon).", "rev-vdW-DF2 search for a saddle and its ends in our DFT code, with the learned potential PET-MAD choosing the steps (95 atoms): 1,580 s on 16 vCPUs (Intel Xeon).", "r²SCAN+rVV10 single point on a slab in our DFT code, with a search for lower electronic states, 2 runs (88 to 95 atoms): 180 to 516 s each on 16 vCPUs (AMD EPYC, Intel Xeon).", "optB88-vdW single point on a slab in our DFT code, with a search for lower electronic states, 2 runs (88 to 95 atoms): 46 to 76 s each on 16 vCPUs (AMD EPYC).", "RPBE single point on a slab in our DFT code, with a search for lower electronic states, 2 runs (88 to 95 atoms): 42 to 203 s each on 16 vCPUs (AMD EPYC, Intel Xeon).", "rev-vdW-DF2 force constants of an adsorbate by finite differences in our DFT code, 2 runs (95 atoms): 296 to 420 s each on 16 vCPUs (AMD EPYC)."]}